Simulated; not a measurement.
{"formula": "LiSrLaS3", "space_group": "Pnma", "property": "effective masses", "method": {"name": "r²SCAN without spin–orbit coupling or phonons, as the bare bands' conductivity masses, averaged over each edge's carriers at 300 K", "program": "The DFT code and BoltzTraP2 26.3.1", "known_error": "In our tests against HSE06 with spin–orbit coupling, r²SCAN's mean masses were 8% off for the electrons of 12 semiconductors and 13% off for the holes of nine, which were mostly too light."}, "notes": ["A carrier's mass is the harmonic mean over directions.", "The distance to the next band is the least at one k-point, among the states within 0.1 eV of the edge.", "The remaining notes are on the crystal's structure and ground state.", "The gap in r²SCAN is typically 20 to 30% too narrow, by our tests."], "structure": {"cell": {"a": 11.302, "b": 4.205, "c": 11.574}, "sites": [["Li", "4c", 0.249, 0.25, 0.2106], ["Sr", "4c", 0.3226, 0.25, 0.4927], ["La", "4c", 0.4908, 0.25, 0.8199], ["S", "4c", 0.0508, 0.25, 0.1432], ["S", "4c", 0.2262, 0.25, 0.8029], ["S", "4c", 0.384, 0.25, 0.0564]], "relaxed_in": "r²SCAN", "starting_structure": "a calculated one from the Open Quantum Materials Database"}, "values": {"electron_mass_mₑ": 0.88, "electron_masses_by_direction_mₑ": {"along b": 0.62, "along a": 0.99, "along c": 1.2}, "electron_density_of_states_mass_mₑ": 0.92, "effective_density_of_conduction_states_at_300_K_per_cm3": 2.2e+19, "conduction_bottom_at": "Γ", "distance_to_the_next_conduction_band_eV": 0.36, "hole_mass_mₑ": 1.3, "hole_masses_by_direction_mₑ": {"along a": 1.0, "along c": 1.0, "along b": 3.1}, "hole_density_of_states_mass_mₑ": 1.7, "effective_density_of_valence_states_at_300_K_per_cm3": 5.3e+19, "valence_top_at": "Γ", "distance_to_the_next_valence_band_eV": 0.01}, "ground_state": {"method": "r²SCAN", "program": "dft", "energy_above_hull_meV_per_atom": 0, "magnetic_order": "none"}, "run_times": {"this_property": ["r²SCAN single point with band energies, 6 runs (24 atoms, 20 k-points): from 9 s (bands at 28 k-points) to 40 s (bands at 146 k-points) on 16 vCPUs, summing to 2.7 min.", "BoltzTraP2, band interpolation and Boltzmann transport (24 atoms, 8 bands, 511 irreducible k-points): 11 s on 4 vCPUs (AMD EPYC).", "Together these used 43 vCPU-minutes."]}}